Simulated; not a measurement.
{"formula": "Ru2Zn3", "space_group": "P4_132", "property": "electric field gradients and quadrupole couplings", "method": {"name": "r²SCAN", "program": "dft", "known_error": "In our tests on 74 crystals, 83 quadrupole couplings of various elements lay typically 10% from the measured ones, and within 25% four times in five, though small ones can be far off."}, "notes": ["The gradients are for atoms at rest. Vzz is the tensor's principal value of largest size. A coupling is the size of eQVzz/h, for the isotope's tabulated quadrupole moment Q (Stone, IAEA, INDC(NDS)-0833, 2021)."], "caution": "Some of these results are doubtful; see the notes after them.", "values": {"sites": {"Ru": {"Vzz_1e21_V_per_m2": -6.75, "asymmetry": 0.0, "isotope": "101Ru", "quadrupole_coupling_size_MHz": 75.1, "highest_NQR_line_MHz": 22.5}, "Zn": {"Vzz_1e21_V_per_m2": 6.67, "asymmetry": 0.29, "Vzz_axis": "at 60° to its shortest bond (to Zn)", "isotope": "67Zn", "quadrupole_coupling_size_MHz": 19.7, "highest_NQR_line_MHz": 5.81}}}, "structure": {"cell": {"a": 6.569}, "sites": [["Ru", "8c", 0.0693, 0.0693, 0.0693], ["Zn", "12d", 0.125, 0.2085, 0.4585]], "relaxed_in": "r²SCAN", "starting_structure": "a guess, made by putting other elements into another crystal's structure, and relaxing or resizing it with learned potentials"}, "ground_state": {"method": "r²SCAN", "program": "dft", "energy_above_hull_meV_per_atom": 20, "magnetic_order": "none"}, "notes_on_the_results": {"notes": ["At Ru, a coarser mesh of k-points may change the gradient by up to a quarter, or by 0.04 × 10²¹ V/m² where it is small."]}, "run_times": {"this_property": ["r²SCAN single point with electric field gradients (20 atoms, 686 k-points): 9 s on 16 vCPUs (AMD EPYC).", "r²SCAN single point with electric field gradients (20 atoms, 500 k-points): 62 s on 4 vCPUs (Intel Xeon).", "Together these used 6.5 vCPU-minutes."]}}